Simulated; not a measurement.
{"formula": "Sc2O3", "space_group": "Ia-3", "property": "point defect", "of": {"defect": "interstitial O"}, "method": {"name": "r²SCAN supercell at one k-point, searched from several starting structures in PBEsol, relaxed in VASP, given its energies by single points in our DFT code, corrected for its size, and set against HSE06's band edges, with VASP's changes of energy in a larger supercell of 160 atoms", "program": "VASP 6.6.1 for the supercells' structures, with our DFT code for their energies, our DFT code for the band edges and the permittivity, and pydefect 0.10.1 for the correction", "known_error": "This sort of defect wasn't checked systematically, but donors' levels deeper than 0.1 eV were 0.4 eV from measured ones on average, and anion vacancies' 0.6 eV; formation energies were 0.5 eV off for Schottky and Frenkel pairs, nearly all in halides, and a like calculation of neutral oxygen vacancies was 0.8 eV off; those tests had no larger supercell. All those tests but the oxygen vacancies' had VASP's energies for the supercells, and not our DFT code's. The cells weren't relaxed again in our DFT code, which would usually change the energies only slightly."}, "notes": ["The remaining notes are on the crystal's structure and ground state.", "The gap in r²SCAN is typically 20 to 30% too narrow, by our tests."], "caution": "Some of these results are doubtful; see the notes after them.", "values": {"host_band_gap_eV": 5.7, "stable_charges": [2, 1, 0, -2], "transition_levels": [{"charges": "+2/+1", "above_valence_band_eV": 0.23, "below_conduction_band_eV": 5.46}, {"charges": "+1/0", "above_valence_band_eV": 0.95, "below_conduction_band_eV": 4.75}, {"charges": "0/-2", "above_valence_band_eV": 2.07, "below_conduction_band_eV": 3.63}], "formation_energy_with_fermi_level_at_valence_band_top_eV": {"+2": 1.25, "+1": 1.47, "0": 2.42, "-1": 4.92, "-2": 6.55}, "formation_energy_with_fermi_level_in_mid_gap_eV": 0.86, "growth_for_these_energies": {"favours_the_defect": "most", "chemical_potentials_from_elements_at_0_K_eV": {"O": -1.1}, "in_equilibrium_with": ["O₂ gas at 1000 K and 1 bar"]}, "opposite_growth": {"chemical_potentials_from_elements_at_0_K_eV": {"O": -6.43}, "in_equilibrium_with": ["elemental Sc"], "adds_to_formation_energy_eV": 5.33}, "unpaired_electrons": {"+2": 0, "+1": 1, "0": 0, "-2": 0}}, "structure": {"cell": {"a": 9.836}, "sites": [["Sc", "8a", 0, 0, 0], ["Sc", "24d", 0.2859, 0, 0.25], ["O", "48e", 0.0955, 0.1415, 0.6312]], "relaxed_in": "r²SCAN", "starting_structure": "a measured one from the Crystallography Open Database"}, "ground_state": {"method": "r²SCAN", "program": "our DFT code", "energy_above_hull_meV_per_atom": 0, "magnetic_order": "none"}, "notes_on_the_results": {"notes": ["Charges from +2 to −2 were calculated, in a supercell of 80 atoms whose images lie 9.8 Å apart. There, at one mean-value k-point, away from Γ, VASP relaxed 21 defect structures with PBEsol, and then, with r²SCAN, the best at each charge that the defect held. A relaxation stops, often at its first step in the second functional, once it is predicted to gain under 4 meV more in the first or 8 meV in the second, and that gain is counted. One that runs out of steps may have up to 50 meV left. The size correction (after Kumagai and Oba) uses a static permittivity of 15.6.", "Aligned by the mean electrostatic potential, HSE06's valence-band top lies 0.68 eV below r²SCAN's, and its conduction-band bottom 0.57 eV above r²SCAN's, whose gap is 4.45 eV with the supercell's settings. Unless it is said below, a deep level stays put while those edges move, so its depth changes by that edge's shift.", "The formation energies and levels are from single points in our DFT code with r²SCAN, at the same k-point, on the structures that VASP relaxed: the perfect cell's and the defect's at charges of +2, +1, 0, −1 and −2. The elements' energies are our DFT code's too, as the chemical potentials are. The structures, the spins, the orbitals that decide which states count, the changes in the larger supercell and the relaxation that follows a capture are VASP's. So are r²SCAN's own gap and band edges above, and the energy by which the perfect crystal traps a carrier, which therefore compares only roughly with the energies here.", "With r²SCAN, VASP also relaxed the states that are stable or nearly so in a larger supercell, of 160 atoms whose images lie 13.9 Å apart, and corrected them likewise. That changed their energies by +0.04 eV at +2, +0.01 eV at +1, −0.02 eV at 0, −0.10 eV at −1 and −0.18 eV at −2. The results include those changes, while the structures, the relaxation that follows a capture and any other state's energy are the first cell's. Counting from the valence-band top, the first cell alone gave (+2/+1) at 0.26 eV; (+1/0) at 0.97 eV; (0/−2) at 2.14 eV. A still larger cell might move the formation energy by up to as much again, either way.", "The level (0/−2) takes more than one electron at once (negative U), and there the charge −1 lies 0.44 eV higher.", "At a charge of −2, it has 4 Sc at 2.05 to 2.09 Å and 6 O at 2.43 to 2.49 Å. At a charge of 0, it has 1 O at 1.48 Å, and one O atom has moved 0.8 Å away from it. At a charge of +1, with one unpaired electron and 71% of the atoms' spin on two O, it has 1 O at 1.36 Å. At a charge of +2, it has 2 O at 1.46 to 1.50 Å.", "From its element at 0 K, whatever else that would form, it costs 1.10 eV less.", "At a charge of 0 the defect can capture an electron from the conduction-band bottom, which frees 3.19 eV. Its luminescence isn't settled, since with the atoms held the charge of −1 didn't stay on the defect, so these numbers are only for information. The atoms then move, by 6.9 amu^½ Å in mass-weighted distance, and give 3.15 eV to phonons, so the emission peaks at 0.04 eV. Of that relaxation, 0.17 eV is the correction for the cell's size, mostly for the ions' polarisation beyond it. The motion and its forces are only those within the cell. By the forces that set off that motion, the phonons' mean energy is 15 meV, and so the Huang–Rhys factor is 214. That makes the band 0.51 eV wide at half its height in the cold, and 0.96 eV at 300 K. The two states' parabolas cross 0.00 eV up, which is the classical barrier to capture without light. Any error in HSE06's gap passes into these energies. This capture is at the level (0/−1), 2.50 eV above the valence-band top and 3.19 eV below the conduction-band bottom. That isn't among the levels above, since the state at a charge of −1 misses being stable by 0.44 eV where it comes nearest. In that state, with one unpaired electron and 79% of the atoms' spin on two O, it has 4 Sc at 2.08 to 2.31 Å and 6 O at 2.18 to 2.54 Å.", "That near the valence-band top, and at so high a charge, (+2/+1) may not lie in the gap at all, given the error of the correction for the cell's size.", "O₂ is taken as no richer than at 1000 K and 1 bar, and all else is at 0 K. With the Fermi level less than 2.42 eV below the conduction-band bottom its energy is below zero, so it would form until it had pushed the Fermi level back.", "The level (+2/+1) lies inside r²SCAN's own valence band, and would leave the gap if it moved with that edge to HSE06's. By this method, the last hole at a charge of +2 is bound hardly more deeply, if at all, than one that traps itself in the perfect crystal, which gains 0.44 eV with its self-interaction avoided. So it may belong or pass to the host, and that charge may not be stable. Each charge's spin was chosen in PBEsol, at a k-point that splits degenerate levels, so a higher one may be the true one. Only its likeliest places were calculated, so a lower one may have been missed. Only the nearest neighbours are listed, so longer bonds may be left out. HSE06 often makes so wide a gap too narrow, by a few tenths of an eV or, in the widest, by over 2 eV, so levels may lie further from one edge or both than is given, and one just inside the true gap may be missed. The edges' error also passes into the formation energies of charged states, and of those with a shallow or localised carrier.", "The remaining notes are on the crystal's structure and ground state.", "Only estimates put some other structures of this formula higher, so one may still be lower. They rest partly on a stored DFT result in ABINIT's r²SCAN, shifted by a fit to the scale of our DFT code's r²SCAN, and partly on a structure that a learned potential relaxed, and DFT didn't."]}, "run_times": {"this_property": ["Our DFT code, r²SCAN single point, 7 runs: from 9 s (40 atoms, 3×3×3 k-mesh) to 1.8 min (81 atoms, 1 k-point, spin-polarised, charged cell) on 4 vCPUs, summing to 6.2 min.", "Our DFT code, HSE06 single point with band energies (40 atoms, 3×3×3 k-mesh, bands at 3 k-points): 2.1 min on 16 vCPUs (AMD EPYC).", "Our DFT code, r²SCAN single point with band energies (40 atoms, 4×4×4 k-mesh, bands at 4 k-points): 6 s on 16 vCPUs (AMD EPYC).", "Our DFT code, r²SCAN DFPT Γ-point phonons, permittivity and Born charges with their ground state (40 atoms, 3×3×3 k-mesh, further k-points of its own for the field's response): 77 s on 16 vCPUs (AMD EPYC).", "pydefect, finite-size charge corrections, 24 runs: 2 to 4 s each on 4 vCPUs, summing to 59 s.", "Its runs, timed or not, include those on the perfect crystal, and any on an element, but not those behind its hull of competing phases."]}}